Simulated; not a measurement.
{"formula": "Cd3TeSe2", "space_group": "Fdd2", "property": "refractive index and optical absorption", "method": {"name": "r²SCAN+rVV10 by independent particles, moved to HSE06's gap, without excitons, local fields, phonons or spin–orbit coupling", "program": "dft", "known_error": "In our tests on 54 crystals with direct gaps over 1.2 eV, it missed the refractive index measured below the gap by 3% on average, while Abbe numbers were about a quarter too high, and absorption near the edge was often only half the measured."}, "notes": ["The onsets share the error of HSE06's gap. In our tests on 150 semiconductors to which it gave 1 to 4 eV, HSE06 missed the measured gap by 0.3 eV on average, and was up to about 1 eV too narrow in ionic ones.", "The remaining notes are on the crystal's structure and ground state.", "Without spin–orbit coupling, a narrow gap in r²SCAN+rVV10 of a compound of Sb, Te, Hg or Tl can be too wide as well as too narrow.", "With spin–orbit coupling a gap in r²SCAN+rVV10 is usually too narrow, so it needn't be nearer the real one than the gap without."], "caution": "Some of these results are doubtful; see the notes after them.", "values": {"refractive_index_at_long_wavelengths": 2.57, "electronic_permittivity": 6.6, "refractive_index_at_589_nm": 2.78, "refractive_index_at_589_nm_by_polarisation": {"along a": 2.78, "along b": 2.79, "along c": 2.78}, "birefringence_at_long_wavelengths": 0.003, "birefringence_at_589_nm": 0.012, "abbe_number": null, "onset_of_direct_absorption_at_1_per_μm_eV": 1.49, "onset_above_band_gap_eV": 0.05, "onset_of_direct_absorption_at_10_per_μm_eV": 2.86, "direct_absorption_at_589_nm_per_μm": 5.5, "efficiency_of_an_ideal_solar_cell_0.5_μm_thick_by_direct_absorption_percent": 30.5}, "structure": {"cell": {"a": 8.821, "b": 26.462, "c": 12.468}, "sites": [["Cd", "16b", 0.0005, 0.2442, 0], ["Cd", "16b", 0.0106, 0.0804, 0.5064], ["Cd", "16b", 0.0111, 0.418, 0.5096], ["Te", "16b", 0.0012, 0.3309, 0.1297], ["Se", "8a", 0, 0, 0.1314], ["Se", "8a", 0, 0, 0.6313], ["Se", "16b", 0.0002, 0.1649, 0.13]], "relaxed_in": "r²SCAN+rVV10", "starting_structure": "a calculated one from the Alexandria database"}, "ground_state": {"method": "r²SCAN+rVV10", "program": "dft", "energy_above_hull_meV_per_atom": 8, "magnetic_order": "none"}, "notes_on_the_results": {"notes": ["Every transition is moved up by 0.45 eV, which makes the least direct gap 1.44 eV, as in HSE06. That is also its band gap.", "The transition across r²SCAN+rVV10's least direct gap, at Γ, is allowed: its Kane energy 2|p|²/m is 6.63 eV, as a mean over polarisations (10 along a, 0.00 along b and 9.7 along c). That is summed over the 2 transitions within about 0.03 eV of the lowest. Another strong transition lies only 0.05 eV higher, and isn't counted.", "The polarisations' onsets lie close together: their spread, from where one reaches 1 per μm to where all do, is 0.05 eV.", "Up to 8 eV, the mean ε₂, smoothed, has peaks of 12 at 5.7 eV and 7.4 at 7.2 eV.", "Light of 589 nm lies above the direct gap, so the index there is the real part of a complex one, which we haven't tested and which can change fast with the wavelength. The mean index rises by 0.0243 from 656 to 486 nm, for an Abbe number of 73.3, which doesn't count, since the crystal absorbs at or near those wavelengths.", "Sunlight (AM1.5G) offers 31.2 mA/cm² above the band gap of 1.44 eV, of which a film 500 nm thick on a mirror, with no reflection at its front, absorbs 29.1. With only the radiative loss of a perfect absorber with that gap, a film's efficiency would be 30.5%.", "Spin–orbit coupling, which is left out, narrows the least direct gap by 0.19 eV, and may move the onsets by as much. The absorption at 589 nm could then be much stronger.", "The remaining notes are on the crystal's structure and ground state.", "The ground state's band edges weren't searched for again with spin–orbit coupling, so its gap with that may be too wide."]}, "run_times": {"this_property": ["HSE06 single point with band energies (24 atoms, 25 k-points, bands at 2 k-points): 80 s on 32 vCPUs (AMD EPYC).", "r²SCAN+rVV10 single point with independent-particle optics, 2 runs (24 atoms, 48 k-points): 61 s (1 k-point for the optics, 38 empty bands) and 28 min (127 empty bands) on 16 vCPUs (AMD EPYC).", "Together these used 8.3 vCPU-hours."]}}